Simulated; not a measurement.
{"material": "amorphous Hf₆₂La₃₈ oxynitride with 47% N", "nominal_atomic_percent": {"Hf": 25.15, "La": 15.41, "N": 27.94, "O": 31.5}, "how_its_cells_were_made": "The learned potential PET-MAD-S 1.6 cooled 6 melts of about 99 atoms (starting temperature 4500 K) at 98 to 300 K/ps, with its pressure corrected to DFT's, to 45% of their starting temperature, and then to 300 K in a few ps. VASP, in r²SCAN+rVV10 without spin, then relaxed each glass's atoms and volume at 0 K. Springs kept the hot anions from pairing. So fast a quench leaves more disorder than a real glass has, and the composition may really crystallise or unmix.", "cell": "Number 4 of 6. One cell's values scatter about the glass's.", "atoms_in_the_cell": {"Hf": 25, "La": 16, "N": 28, "O": 32}, "structure": {"method": "A learned potential's quench, last relaxed in r²SCAN+rVV10 by our DFT code.", "cubic_cell_side_angstrom": 11.508, "positions_angstrom": {"Hf": [[1.83, 2.0, 11.04], [11.49, 1.99, 5.15], [3.18, 10.41, 3.98], [10.3, 2.0, 1.33], [8.55, 3.27, 4.28], [7.69, 10.75, 9.64], [1.65, 1.97, 2.54], [2.15, 3.3, 8.15], [7.28, 1.05, 0.9], [6.05, 1.9, 8.94], [2.35, 7.67, 10.92], [0.29, 5.07, 10.66], [9.13, 2.56, 7.11], [2.73, 4.8, 1.12], [4.73, 2.32, 3.04], [6.56, 10.57, 3.67], [4.69, 5.23, 9.38], [4.89, 10.34, 7.2], [3.55, 1.54, 5.61], [2.36, 4.66, 4.9], [4.95, 3.09, 0.0], [0.76, 10.55, 0.56], [6.74, 1.18, 5.87], [8.09, 7.28, 4.04], [10.1, 10.88, 3.14]], "La": [[2.66, 7.41, 7.17], [8.17, 5.2, 9.61], [9.82, 7.88, 0.62], [0.08, 8.23, 4.33], [7.63, 5.0, 1.55], [1.4, 11.18, 7.44], [10.33, 1.15, 9.48], [5.78, 4.88, 6.05], [6.27, 8.47, 0.56], [10.74, 5.63, 6.8], [4.46, 7.3, 3.73], [11.25, 4.95, 2.69], [10.82, 8.45, 8.87], [9.23, 10.71, 6.4], [7.07, 7.95, 7.42], [4.23, 10.89, 10.67]], "N": [[6.01, 1.06, 3.99], [4.2, 3.39, 4.7], [7.82, 1.2, 8.13], [11.36, 1.05, 3.1], [11.11, 9.57, 2.0], [3.32, 2.77, 1.34], [1.81, 2.02, 6.4], [4.43, 5.13, 0.09], [6.17, 3.68, 9.89], [6.37, 0.69, 10.58], [1.16, 3.31, 3.91], [10.18, 3.59, 5.42], [6.14, 9.78, 8.91], [0.61, 3.25, 0.99], [6.27, 2.74, 1.54], [10.68, 1.15, 6.94], [3.26, 10.96, 5.89], [9.56, 10.43, 8.73], [0.92, 9.11, 10.63], [6.14, 6.03, 8.3], [3.16, 0.98, 3.57], [1.28, 6.25, 0.49], [4.89, 9.56, 3.53], [11.49, 0.77, 11.45], [9.39, 3.53, 2.4], [6.73, 10.61, 5.94], [1.93, 3.9, 10.12], [7.39, 3.21, 6.13]], "O": [[4.04, 3.93, 7.95], [7.68, 5.11, 3.97], [0.65, 8.68, 7.0], [9.61, 6.83, 2.63], [6.5, 7.13, 5.26], [9.87, 3.83, 8.46], [8.89, 1.93, 11.34], [9.09, 6.89, 8.31], [11.0, 10.44, 4.9], [4.61, 8.48, 6.76], [9.47, 7.43, 5.51], [3.68, 6.09, 5.58], [2.32, 8.61, 4.06], [0.32, 6.28, 9.11], [3.34, 10.54, 8.61], [6.43, 10.83, 1.58], [8.23, 9.55, 11.22], [7.67, 6.74, 11.43], [5.04, 1.25, 7.14], [2.87, 5.49, 2.98], [0.67, 6.01, 4.78], [3.84, 8.64, 0.24], [3.28, 6.84, 9.35], [9.96, 5.39, 11.45], [6.65, 7.21, 2.46], [1.31, 1.5, 9.1], [2.46, 0.1, 0.68], [3.9, 1.77, 10.23], [8.72, 1.2, 4.99], [8.38, 9.47, 3.65], [8.88, 0.56, 2.07], [1.55, 4.79, 6.94]]}}, "density": {"method": "The volume that VASP's r²SCAN+rVV10 gave after the learned potential's quench.", "known_error": "It was 4% from the measured density (root mean square) in 45 oxide glasses and dense films.", "g_per_cm3": 8.27}, "thermal_conductivity": {"method": "Calculated by the harmonic theory of Allen and Feldman, in r²SCAN+rVV10 without spin, by our plane-wave PAW DFT code. That relaxed the cell's atoms again at its volume, to 0.003 eV/Å, and found its force constants by perturbation theory, at 500 eV and Γ. They were interpolated to 4×4×4 wavevectors, with the long-ranged forces of the Born charges. A mode's diffusivity sums its couplings to the others by the heat flux, and we gave that sum's delta function a Gaussian's standard deviation of 0.9 meV, which is four spacings of the lower half of the modes. The modes have Bose–Einstein statistics, and the structure is frozen at every temperature. Anharmonicity, the long free paths of sound waves, any electrons' heat and a film's interfaces are left out.", "known_error": "It usually reads low, and it failed its check on films. For about 55 bulk oxide glasses at room temperature, it gave a median 0.8 of the measured value, and 0.65 to 1.1 for eight in ten. About a quarter of those were measured as diffusivities, which we multiplied by our own heat capacities. For 19 oxide and nitride films the median was 0.8 too, but that range was 0.5 to 1.6, and it predicted the changes between one laboratory's films no better than assuming none. In–Zn and In–Ga–Zn oxides read 0.45 to 0.75, and no oxide of Hf or Zr could be checked. Other temperatures are nearly unchecked, and the cold values can be much lower still, as Si₃N₄'s was at 100 K.", "at_300_k_w_per_m_k": 0.726, "along_x_y_and_z_at_300_k_w_per_m_k": [0.709, 0.678, 0.792], "by_temperature_w_per_m_k": {"100 K": 0.412, "150 K": 0.533, "200 K": 0.62, "250 K": 0.682, "300 K": 0.726, "400 K": 0.78, "500 K": 0.809, "600 K": 0.827}}, "dielectric_response": {"method": "Perturbation theory in r²SCAN+rVV10 by our DFT code, on a shifted 2×2×2 mesh, with the ions' part from the harmonic modes at Γ. One soft mode can dominate that part in a cell.", "known_error": "These weren't themselves checked against measurements. In 356 oxide cells both constants were a median 2% above those of a method in VASP, whose static constant erred by about 25% against measured oxides. That one was 1.6 to 1.8 times too high for five of nine films with much La or Zr, and only 0.4 to 0.6 of the four highest measured constants, those of Nb₂O₅, SrTa₂O₆, LaLuO₃ and a bismuth borate.", "electronic_dielectric_constant": 5.63, "static_dielectric_constant": 26.1, "mean_born_charges_e": {"Hf": 4.47, "La": 4.28, "N": -3.29, "O": -2.75}}, "notes_on_the_results": {"remarks": ["1 of the 6 melts showed Bragg peaks at first, and ended amorphous only when cooled again, faster."]}, "run_times": ["r²SCAN+rVV10 relaxation, perturbation theory with a field and Allen–Feldman sums in our DFT code (101 atoms): 1,014 s on 16 vCPUs (AMD EPYC)."]}